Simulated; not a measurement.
{"material": "amorphous SiO₂/largely crystalline HfO₂ with an oxide layer of 75% Al and 25% Po", "family": "dipole layers between amorphous silica and largely crystalline hafnia", "design": {"dopant": "Po", "codopant": "Al", "share": 75}, "added_cations_1e14_per_cm2": {"Al": 5.44, "Po": 1.81}, "method": "Learned potentials made this structure. NEP89 quenched the two films, and PET-MAD relaxed them, and then, with every mass set to 25 u, melted the middle of the stack at 5000 K, held it at 3200 K for 4.5 ps, cooled it to 1400 K in 9 ps and then to 100 K, and relaxed it. r²SCAN at 500 eV (PAW, Γ point, dipole correction) then relaxed it for up to 12 steps, towards 0.12 eV/Å. Atoms tagged 0 stayed where the potentials put them, and those tagged 2 moved as one body. The undoped stacks' and crystalline oxides' values were calculated beforehand in the DFT code, with the same PAW files. A threshold shift is the vacuum step of a blank, which is the same stack with a layer of HfO₂, less this stack's.", "check_against_measurements": "This method missed its check: for six elements, differences between mean shifts were 0.32 V off, where 0.25 was allowed and predicting no change gives 0.44. That supports a large change's direction, and not its size. The other quantities are unchecked. Measured with Al alone, in other stacks: +40 mV for each 10¹⁴/cm² (Suarez-Segovia et al., IEEE Electron Device Letters), and +0.12 V for 0.56 nm of its oxide (Zheng et al., IEEE Transactions on Electron Devices, 2022). No measured shift was compared for Po.", "limits": "There is no silicon channel, gate metal or fixed charge, and the layer was put at the interface by hand. The potentials have no explicit long-range electrostatics. PET-MAD's energies favour large dipoles more than r²SCAN's do, so it probably exaggerates differences between layers. The slab's free faces can set its gap. The melt's height is fixed by an assumed volume for each oxide, which the added thickness mostly repeats.", "note": "This is one small glass. Its step scatters from glass to glass by 0.6 to 1.2 V, depending on the layer, so only the mean of many is a prediction. A state's shares are as the DFT code divides it among the atoms, and another division would give other shares.", "zero_of_the_shifts": "The blank only adds HfO₂ to HfO₂, which should shift nothing, yet its vacuum step lies 0.26 ± 0.05 V from that of the stack with no layer, for an unknown cause. So the zero of these shifts is unsure by about that much, and those from the blank were mostly more negative than the measured ones.", "threshold_shift_of_all_cells_V": {"mean": -0.368, "standard_error": 0.079, "cells": 126, "mean_from_the_stack_with_no_layer": -0.106}, "r2SCAN": {"vacuum_step_hafnia_less_silica_eV": 0.636, "slab_gap_eV": 2.736, "highest_filled_state_shares": {"Si": 0.0, "O": 0.95, "Hf": 0.05, "Al": 0.0, "Po": 0.0}, "lowest_empty_state_shares": {"Si": 0.01, "O": 0.46, "Hf": 0.03, "Al": 0.02, "Po": 0.48}, "threshold_shift_V": -2.252, "largest_force_left_eV_per_angstrom": 0.065, "dopants": {"Al": {"effective_coordination_number": 4.19, "oxygen_bond_angstrom": 1.784, "share_of_its_oxygens_on_Si": 0.29, "share_of_its_oxygens_on_Hf": 0.71}, "Po": {"effective_coordination_number": 3.47, "oxygen_bond_angstrom": 2.047, "share_of_its_oxygens_on_Si": 0.57, "share_of_its_oxygens_on_Hf": 0.14}}, "Si_O_Si_bridges": 42, "oxygens_on_one_Si": 12, "O_O_bonds": 0}, "structure_from_the_learned_potentials": {"cell_angstrom": [10.5, 10.5, 29.0], "elements": "Si O Si O O O O O O Si O O O O Si Si O Si O Si O O O O Si O Si Si O O Si O O Si Si Si O O O Si O Si O O O Si Si Si Si O O O O O O O O O O O Si Si O O Si O O Si O O O O Hf O O O O O O O O O O O Hf Hf Hf O Hf O O O O O Hf Hf O O Hf O Hf O O O Hf O O O O Hf Hf O O Hf O O O O Hf Hf O O Hf Hf O O Hf O O Hf O O O Hf Hf O O O Hf O Hf O Hf O O O O O O Al Al O O Po Al Po O Al Al O O O O Al O", "tags": "111010101100101011100001100001100000100110101101111001101110001000011100111121222112111212221112212122221211222122212111211211122111122112212222111111111111111111111", "positions_angstrom": [[6.856, 8.822, 10.944], [10.218, 0.918, 10.154], [2.843, 8.457, 11.901], [9.895, 1.526, 6.327], [3.343, 1.296, 15.263], [2.95, 8.216, 5.605], [10.259, 10.134, 12.399], [3.954, 6.67, 9.029], [6.122, 1.495, 15.067], [1.045, 10.479, 13.363], [7.539, 0.433, 5.558], [5.524, 9.154, 5.53], [1.673, 7.342, 11.816], [8.316, 4.594, 7.97], [5.458, 8.274, 13.453], [4.426, 3.384, 8.852], [9.858, 2.898, 12.175], [7.233, 4.449, 9.161], [1.647, 2.554, 10.768], [0.412, 2.685, 6.87], [1.203, 8.597, 7.516], [1.874, 0.763, 8.494], [1.94, 2.366, 6.453], [7.477, 5.807, 10.013], [8.346, 6.267, 11.287], [10.326, 4.081, 6.305], [7.068, 9.426, 6.0], [8.041, 10.284, 8.599], [0.317, 2.795, 8.498], [5.781, 8.223, 9.935], [1.025, 2.837, 12.261], [9.375, 7.399, 7.55], [2.1, 6.208, 7.099], [9.219, 7.242, 5.932], [4.06, 9.236, 6.259], [2.875, 1.327, 7.304], [1.173, 4.23, 13.079], [3.12, 4.274, 8.524], [8.546, 5.795, 5.607], [7.171, 2.151, 14.113], [6.213, 6.908, 13.93], [1.636, 7.568, 6.326], [8.066, 7.852, 11.339], [5.764, 4.244, 8.499], [7.274, 3.315, 10.366], [5.981, 3.195, 11.427], [8.265, 1.59, 6.435], [4.315, 8.219, 9.267], [0.68, 6.847, 10.65], [4.71, 2.896, 10.418], [7.538, 10.1, 10.14], [0.289, 7.352, 5.4], [3.415, 0.221, 6.26], [9.95, 5.985, 11.233], [3.307, 8.866, 10.384], [9.588, 9.929, 8.264], [5.591, 4.471, 12.329], [6.57, 2.077, 12.508], [9.884, 6.603, 14.296], [7.849, 1.303, 8.014], [10.303, 8.498, 8.313], [2.657, 5.803, 8.573], [1.468, 5.894, 9.639], [7.112, 9.356, 7.632], [8.732, 4.411, 6.426], [4.313, 8.902, 7.81], [8.168, 8.371, 5.398], [0.95, 1.723, 9.514], [4.09, 7.796, 12.706], [0.059, 8.102, 9.848], [4.19, 2.051, 7.95], [7.878, 3.098, 5.934], [2.72, 9.973, 18.872], [1.151, 0.686, 19.887], [0.727, 6.071, 20.006], [7.813, 8.446, 19.627], [0.718, 4.327, 23.601], [4.405, 5.929, 20.073], [4.22, 4.328, 23.601], [0.719, 9.576, 23.601], [9.471, 1.918, 21.592], [1.248, 8.469, 19.145], [0.845, 3.636, 18.161], [7.719, 9.575, 23.6], [4.768, 0.203, 16.011], [5.782, 7.042, 16.145], [5.968, 7.423, 19.479], [4.221, 9.576, 23.601], [2.513, 6.906, 19.496], [5.97, 9.893, 21.781], [5.968, 1.92, 21.592], [9.471, 9.893, 21.78], [7.423, 0.677, 19.778], [7.721, 3.704, 14.267], [9.72, 6.792, 16.321], [2.469, 8.426, 23.172], [4.216, 7.136, 23.539], [2.465, 3.876, 15.982], [9.47, 3.176, 23.174], [7.413, 5.884, 19.868], [4.22, 5.761, 22.071], [7.722, 4.326, 23.602], [7.722, 7.134, 23.542], [4.221, 1.886, 23.548], [9.73, 7.479, 19.374], [2.469, 4.645, 21.783], [6.04, 3.636, 18.65], [5.869, 0.655, 17.702], [9.471, 4.64, 21.779], [5.97, 3.176, 23.174], [9.471, 8.425, 23.172], [1.084, 6.522, 16.846], [0.72, 7.134, 23.545], [4.221, 0.514, 22.076], [2.464, 7.172, 21.587], [2.991, 5.33, 18.236], [0.721, 1.885, 23.547], [9.365, 5.895, 18.184], [7.555, 4.925, 18.046], [7.636, 9.937, 18.126], [2.472, 1.923, 21.593], [5.589, 5.995, 17.902], [1.988, 2.457, 19.507], [2.47, 3.178, 23.176], [5.433, 4.727, 15.067], [3.774, 6.647, 15.648], [9.746, 4.76, 13.826], [5.971, 4.643, 21.783], [5.971, 7.169, 21.589], [5.719, 1.77, 19.396], [5.313, 8.992, 14.897], [6.263, 8.456, 17.52], [8.456, 3.23, 17.706], [7.721, 0.511, 22.074], [0.719, 5.763, 22.071], [8.624, 0.287, 16.702], [4.144, 0.552, 19.949], [7.72, 1.884, 23.543], [0.721, 0.513, 22.075], [9.348, 8.386, 17.549], [7.722, 5.76, 22.072], [9.473, 7.168, 21.589], [5.97, 8.426, 23.171], [2.471, 9.897, 21.784], [6.211, 9.253, 12.367], [2.334, 9.692, 12.785], [8.043, 5.474, 12.652], [10.068, 4.538, 15.793], [7.6, 6.118, 16.254], [6.592, 5.076, 13.676], [2.104, 2.014, 16.197], [0.508, 10.153, 14.828], [4.003, 8.347, 19.414], [8.95, 1.053, 11.778], [10.001, 3.248, 17.029], [3.504, 5.027, 14.531], [0.291, 1.967, 16.068], [4.542, 4.64, 18.839], [9.719, 0.657, 15.465], [2.466, 1.472, 17.847], [8.606, 1.262, 14.071], [3.458, 9.668, 17.103], [3.86, 3.133, 19.541], [1.652, 4.948, 17.221], [1.396, 1.574, 13.199]]}, "structure_after_r2SCAN": {"cell_angstrom": [10.5, 10.5, 29.0], "elements": "Si O Si O O O O O O Si O O O O Si Si O Si O Si O O O O Si O Si Si O O Si O O Si Si Si O O O Si O Si O O O Si Si Si Si O O O O O O O O O O O Si Si O O Si O O Si O O O O Hf O O O O O O O O O O O Hf Hf Hf O Hf O O O O O Hf Hf O O Hf O Hf O O O Hf O O O O Hf Hf O O Hf O O O O Hf Hf O O Hf Hf O O Hf O O Hf O O O Hf Hf O O O Hf O Hf O Hf O O O O O O Al Al O O Po Al Po O Al Al O O O O Al O", "tags": "111010101100101011100001100001100000100110101101111001101110001000011100111121222112111212221112212122221211222122212111211211122111122112212222111111111111111111111", "positions_angstrom": [[6.837, 8.843, 10.926], [10.235, 0.91, 10.168], [2.782, 8.476, 11.86], [9.895, 1.526, 6.327], [3.287, 1.438, 15.127], [2.95, 8.216, 5.605], [10.182, 10.102, 12.389], [3.954, 6.67, 9.029], [6.086, 1.476, 14.966], [0.972, 10.472, 13.337], [7.539, 0.433, 5.558], [5.524, 9.154, 5.53], [1.637, 7.332, 11.802], [8.316, 4.594, 7.97], [5.402, 8.319, 13.385], [4.426, 3.384, 8.852], [9.812, 2.911, 12.081], [7.23, 4.46, 9.157], [1.653, 2.571, 10.741], [0.412, 2.685, 6.87], [1.203, 8.597, 7.516], [1.874, 0.763, 8.494], [1.94, 2.366, 6.453], [7.446, 5.832, 9.987], [8.31, 6.282, 11.271], [10.326, 4.081, 6.305], [7.068, 9.426, 6.0], [8.041, 10.284, 8.599], [0.317, 2.795, 8.498], [5.751, 8.252, 9.93], [0.972, 2.857, 12.21], [9.375, 7.399, 7.55], [2.1, 6.208, 7.099], [9.219, 7.242, 5.932], [4.06, 9.236, 6.259], [2.875, 1.327, 7.304], [1.138, 4.252, 13.004], [3.12, 4.274, 8.524], [8.546, 5.795, 5.607], [7.159, 2.163, 14.076], [6.138, 6.943, 13.833], [1.636, 7.568, 6.326], [8.049, 7.871, 11.302], [5.764, 4.244, 8.499], [7.287, 3.328, 10.345], [5.992, 3.2, 11.407], [8.265, 1.59, 6.435], [4.286, 8.225, 9.268], [0.652, 6.832, 10.637], [4.722, 2.878, 10.399], [7.533, 10.114, 10.129], [0.289, 7.352, 5.4], [3.415, 0.221, 6.26], [9.908, 5.971, 11.188], [3.231, 8.875, 10.33], [9.588, 9.929, 8.264], [5.584, 4.468, 12.297], [6.6, 2.07, 12.449], [9.846, 6.666, 14.171], [7.849, 1.303, 8.014], [10.303, 8.498, 8.313], [2.657, 5.803, 8.573], [1.458, 5.891, 9.625], [7.112, 9.356, 7.632], [8.732, 4.411, 6.426], [4.313, 8.902, 7.81], [8.168, 8.371, 5.398], [0.947, 1.718, 9.515], [4.058, 7.835, 12.609], [0.048, 8.1, 9.842], [4.19, 2.051, 7.95], [7.878, 3.098, 5.934], [2.571, 10.113, 18.747], [1.032, 0.842, 19.71], [0.582, 6.214, 19.847], [7.67, 8.61, 19.488], [0.563, 4.484, 23.455], [4.271, 6.094, 19.923], [4.064, 4.485, 23.455], [0.564, 9.734, 23.456], [9.316, 2.075, 21.446], [1.094, 8.615, 19.016], [0.751, 3.755, 18.044], [7.564, 9.733, 23.455], [4.637, 0.273, 15.93], [5.695, 7.171, 16.055], [5.822, 7.584, 19.365], [4.066, 9.733, 23.455], [2.362, 7.044, 19.346], [5.815, 10.05, 21.636], [5.813, 2.077, 21.446], [9.316, 10.05, 21.635], [7.282, 0.851, 19.643], [7.686, 3.716, 14.227], [9.636, 6.928, 16.219], [2.314, 8.583, 23.026], [4.061, 7.293, 23.393], [2.384, 3.999, 15.856], [9.315, 3.334, 23.028], [7.282, 6.038, 19.715], [4.065, 5.918, 21.925], [7.567, 4.484, 23.456], [7.567, 7.292, 23.396], [4.066, 2.043, 23.403], [9.589, 7.616, 19.257], [2.314, 4.802, 21.637], [5.908, 3.777, 18.478], [5.721, 0.782, 17.595], [9.315, 4.798, 21.633], [5.815, 3.333, 23.029], [9.315, 8.582, 23.027], [0.998, 6.656, 16.726], [0.565, 7.292, 23.4], [4.066, 0.671, 21.93], [2.309, 7.329, 21.442], [2.879, 5.446, 18.096], [0.565, 2.043, 23.401], [9.247, 6.032, 18.038], [7.441, 5.049, 17.911], [7.494, 10.114, 18.033], [2.316, 2.081, 21.448], [5.469, 6.14, 17.768], [1.911, 2.602, 19.393], [2.315, 3.335, 23.03], [5.355, 4.713, 15.008], [3.703, 6.721, 15.476], [9.724, 4.819, 13.775], [5.816, 4.801, 21.638], [5.816, 7.326, 21.444], [5.563, 1.935, 19.285], [5.214, 9.06, 14.798], [6.135, 8.617, 17.374], [8.353, 3.366, 17.57], [7.566, 0.668, 21.928], [0.564, 5.92, 21.926], [8.558, 0.462, 16.654], [3.98, 0.723, 19.805], [7.565, 2.042, 23.398], [0.566, 0.67, 21.929], [9.236, 8.507, 17.396], [7.567, 5.917, 21.926], [9.318, 7.326, 21.444], [5.815, 8.583, 23.026], [2.316, 10.054, 21.638], [6.199, 9.303, 12.332], [2.268, 9.709, 12.737], [7.987, 5.498, 12.625], [10.037, 4.61, 15.712], [7.499, 6.218, 16.086], [6.55, 5.1, 13.68], [2.066, 2.15, 16.097], [0.462, 10.175, 14.815], [3.857, 8.5, 19.265], [8.945, 1.059, 11.775], [9.914, 3.32, 16.948], [3.482, 5.074, 14.442], [0.253, 2.059, 15.981], [4.426, 4.786, 18.72], [9.704, 0.721, 15.445], [2.453, 1.639, 17.731], [8.601, 1.29, 14.011], [3.274, 9.778, 16.945], [3.777, 3.301, 19.476], [1.536, 5.066, 17.09], [1.283, 1.57, 13.134]]}, "run_times": ["melt and quench of 2 cells with the learned potential PET-MAD, 64 runs (165 atoms): 3,810 to 7,407 s each on 4 vCPUs (AMD EPYC).", "r²SCAN relaxation, 127 runs (165 atoms): 298 to 1,766 s each on 16 vCPUs (AMD EPYC, Intel Xeon).", "HSE06 single point, 4 runs (165 atoms): 636 to 881 s each on 16 vCPUs (AMD EPYC, Intel Xeon)."]}